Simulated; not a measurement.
{"material": "amorphous SiO₂/largely crystalline HfO₂ with an oxide layer of 75% Ba and 25% Lu", "family": "dipole layers between amorphous silica and largely crystalline hafnia", "design": {"dopant": "Ba", "codopant": "Lu", "share": 25}, "added_cations_1e14_per_cm2": {"Ba": 5.44, "Lu": 1.81}, "method": "Learned potentials made this structure. NEP89 quenched the two films, and PET-MAD relaxed them, and then, with every mass set to 25 u, melted the middle of the stack at 5000 K, held it at 3200 K for 4.5 ps, cooled it to 1400 K in 9 ps and then to 100 K, and relaxed it. r²SCAN at 500 eV (PAW, Γ point, dipole correction) then relaxed it for up to 12 steps, towards 0.12 eV/Å. Atoms tagged 0 stayed where the potentials put them, and those tagged 2 moved as one body. The undoped stacks' and crystalline oxides' values were calculated beforehand in the DFT code, with the same PAW files. A threshold shift is the vacuum step of a blank, which is the same stack with a layer of HfO₂, less this stack's.", "check_against_measurements": "This method missed its check: for six elements, differences between mean shifts were 0.32 V off, where 0.25 was allowed and predicting no change gives 0.44. That supports a large change's direction, and not its size. The other quantities are unchecked. No measured shift was compared for Ba. No measured shift was compared for Lu.", "limits": "There is no silicon channel, gate metal or fixed charge, and the layer was put at the interface by hand. The potentials have no explicit long-range electrostatics. PET-MAD's energies favour large dipoles more than r²SCAN's do, so it probably exaggerates differences between layers. The slab's free faces can set its gap. The melt's height is fixed by an assumed volume for each oxide, which the added thickness mostly repeats.", "note": "This is one small glass. Its step scatters from glass to glass by 0.6 to 1.2 V, depending on the layer, so only the mean of many is a prediction. A state's shares are as the DFT code divides it among the atoms, and another division would give other shares.", "zero_of_the_shifts": "The blank only adds HfO₂ to HfO₂, which should shift nothing, yet its vacuum step lies 0.26 ± 0.05 V from that of the stack with no layer, for an unknown cause. So the zero of these shifts is unsure by about that much, and those from the blank were mostly more negative than the measured ones.", "threshold_shift_of_all_cells_V": {"mean": -1.091, "standard_error": 0.083, "cells": 128, "mean_from_the_stack_with_no_layer": -0.827}, "r2SCAN": {"vacuum_step_hafnia_less_silica_eV": 0.607, "slab_gap_eV": 3.378, "highest_filled_state_shares": {"O": 0.95, "Si": 0.0, "Hf": 0.04, "Ba": 0.0, "Lu": 0.0}, "lowest_empty_state_shares": {"O": 0.61, "Si": 0.36, "Hf": 0.0, "Ba": 0.02, "Lu": 0.0}, "threshold_shift_V": -2.226, "largest_force_left_eV_per_angstrom": 0.109, "dopants": {"Ba": {"effective_coordination_number": 5.66, "oxygen_bond_angstrom": 2.732, "share_of_its_oxygens_on_Si": 0.66, "share_of_its_oxygens_on_Hf": 0.45}, "Lu": {"effective_coordination_number": 5.79, "oxygen_bond_angstrom": 2.212, "share_of_its_oxygens_on_Si": 0.36, "share_of_its_oxygens_on_Hf": 0.82}}, "Si_O_Si_bridges": 40, "oxygens_on_one_Si": 16, "O_O_bonds": 0}, "structure_from_the_learned_potentials": {"cell_angstrom": [10.5, 10.5, 30.0], "elements": "O O O O O O Si Si O Si Si O Si Si O O O Si O O O O O Si O Si O O O O O O Si O O Si Si Si O Si O O O O Si O O O Si O O Si Si Si O Si O O O Si O Si O O O Si O O O Si O O O Hf O Hf O O Hf O O O O O Hf Hf O O O O O O Hf O Hf O O O O Hf O O O O O O Hf Hf Hf Hf O O Hf O O O Hf Hf O O O Hf O O O Hf Hf Hf O Hf O O O Hf Hf O O Hf O O O O O Hf Ba O O O O Ba Ba Lu O O O O Ba O Ba Lu Ba", "tags": "01001011010111000000111110000110010111011001010100001110001000111111111121122112221212221211211211112221111212112222212221212222212112111211211111111111111111111", "positions_angstrom": [[6.141, 8.973, 7.589], [9.291, 5.558, 12.087], [9.391, 1.949, 9.348], [10.166, 5.298, 6.542], [0.773, 7.645, 10.117], [6.963, 2.756, 8.701], [8.357, 3.21, 9.567], [6.95, 9.419, 19.919], [1.742, 6.793, 5.77], [4.347, 8.458, 10.642], [8.683, 5.002, 7.149], [8.653, 0.322, 11.44], [7.717, 5.815, 12.315], [4.064, 2.105, 14.008], [5.403, 3.307, 6.743], [3.148, 7.397, 7.947], [1.824, 9.548, 8.272], [3.17, 6.574, 6.543], [3.683, 3.306, 8.721], [4.172, 9.455, 9.338], [3.006, 7.729, 11.167], [6.06, 9.716, 14.201], [7.537, 7.324, 12.858], [3.18, 4.019, 10.156], [5.319, 7.284, 10.23], [0.199, 6.823, 6.293], [8.494, 9.266, 6.865], [4.538, 7.1, 5.814], [6.724, 8.22, 5.293], [2.562, 2.851, 11.067], [4.27, 1.681, 15.501], [7.877, 6.436, 6.927], [0.592, 8.653, 8.859], [2.205, 5.324, 9.966], [10.077, 9.801, 9.342], [9.042, 0.416, 9.906], [1.828, 6.663, 10.822], [3.232, 8.491, 15.84], [7.638, 0.006, 9.103], [4.662, 9.784, 13.431], [1.037, 1.092, 12.54], [3.407, 5.007, 6.794], [8.854, 4.558, 8.722], [1.586, 2.801, 19.218], [5.357, 8.448, 6.232], [6.984, 5.587, 10.889], [4.016, 9.436, 6.574], [2.661, 2.886, 13.709], [8.147, 7.855, 6.083], [7.968, 3.675, 6.463], [6.979, 1.038, 6.756], [7.304, 10.127, 7.576], [1.671, 2.527, 12.435], [5.563, 5.704, 10.184], [5.27, 2.996, 13.324], [4.506, 4.257, 7.71], [0.11, 7.644, 7.695], [5.345, 5.358, 8.623], [7.172, 6.985, 16.023], [3.329, 9.028, 8.022], [9.567, 7.525, 5.315], [6.842, 2.643, 7.091], [7.888, 3.14, 11.08], [6.688, 0.085, 21.056], [7.14, 4.858, 13.487], [6.204, 3.86, 14.379], [4.509, 4.658, 10.897], [10.349, 0.107, 21.037], [4.938, 9.292, 11.877], [0.14, 5.206, 12.897], [4.137, 0.779, 13.039], [0.479, 3.65, 12.508], [10.357, 3.658, 24.705], [1.597, 1.932, 17.246], [6.496, 6.355, 18.818], [10.355, 10.348, 23.179], [5.106, 9.23, 22.892], [3.251, 3.26, 17.389], [5.041, 6.784, 20.177], [5.105, 6.508, 22.693], [5.106, 3.978, 22.883], [6.854, 3.659, 24.702], [10.285, 2.576, 20.852], [8.605, 9.233, 22.887], [3.203, 4.115, 19.4], [6.856, 5.097, 23.173], [10.358, 6.464, 24.645], [10.353, 1.215, 24.656], [4.152, 5.817, 18.488], [1.605, 9.228, 22.888], [3.153, 7.86, 20.032], [3.429, 5.458, 20.996], [1.605, 7.756, 24.276], [3.285, 2.692, 20.912], [1.574, 6.733, 20.545], [8.606, 3.983, 22.89], [0.63, 0.851, 15.972], [8.866, 5.331, 18.981], [9.052, 9.215, 14.848], [5.064, 1.755, 20.652], [5.113, 1.257, 22.695], [8.606, 6.51, 22.69], [3.353, 8.904, 24.707], [1.64, 0.404, 18.7], [6.879, 5.406, 21.046], [4.237, 7.227, 16.065], [7.42, 8.286, 14.565], [1.606, 2.509, 24.281], [8.772, 6.641, 20.558], [5.105, 7.757, 24.279], [6.577, 4.172, 17.451], [10.377, 5.302, 21.088], [10.358, 5.095, 23.173], [3.356, 6.462, 24.648], [1.61, 6.505, 22.69], [10.354, 8.905, 24.704], [3.356, 10.342, 23.178], [8.646, 1.336, 20.52], [6.855, 6.465, 24.648], [6.856, 8.906, 24.705], [8.607, 1.263, 22.696], [10.379, 3.939, 19.359], [1.608, 3.976, 22.886], [8.097, 10.221, 19.075], [3.357, 3.656, 24.704], [3.357, 5.094, 23.174], [8.605, 7.76, 24.275], [5.107, 2.511, 24.278], [3.358, 1.214, 24.648], [7.113, 4.148, 19.428], [1.602, 1.256, 22.698], [5.15, 3.468, 19.387], [6.981, 2.576, 20.82], [6.856, 10.348, 23.18], [5.637, 6.016, 17.001], [3.335, 0.155, 20.999], [1.69, 7.985, 15.777], [8.606, 2.51, 24.282], [7.477, 8.114, 20.695], [10.407, 7.698, 19.987], [6.86, 1.216, 24.656], [8.655, 2.758, 18.952], [0.327, 3.508, 17.228], [1.543, 1.308, 20.632], [8.828, 4.669, 16.217], [5.531, 8.779, 19.39], [3.491, 9.007, 14.222], [3.463, 9.655, 16.885], [0.08, 5.405, 14.459], [5.937, 1.507, 10.947], [0.796, 9.192, 13.57], [5.22, 2.462, 17.213], [4.971, 0.967, 18.792], [1.291, 6.216, 12.279], [5.201, 4.666, 15.372], [1.497, 5.378, 19.052], [10.269, 9.357, 17.458], [7.213, 2.845, 15.111], [2.22, 5.364, 16.013], [3.624, 9.752, 18.98], [9.058, 1.662, 13.506]]}, "structure_after_r2SCAN": {"cell_angstrom": [10.5, 10.5, 30.0], "elements": "O O O O O O Si Si O Si Si O Si Si O O O Si O O O O O Si O Si O O O O O O Si O O Si Si Si O Si O O O O Si O O O Si O O Si Si Si O Si O O O Si O Si O O O Si O O O Si O O O Hf O Hf O O Hf O O O O O Hf Hf O O O O O O Hf O Hf O O O O Hf O O O O O O Hf Hf Hf Hf O O Hf O O O Hf Hf O O O Hf O O O Hf Hf Hf O Hf O O O Hf Hf O O Hf O O O O O Hf Ba O O O O Ba Ba Lu O O O O Ba O Ba Lu Ba", "tags": "01001011010111000000111110000110010111011001010100001110001000111111111121122112221212221211211211112221111212112222212221212222212112111211211111111111111111111", "positions_angstrom": [[6.141, 8.973, 7.589], [9.403, 5.657, 11.846], [9.391, 1.949, 9.348], [10.166, 5.298, 6.542], [0.81, 7.658, 10.114], [6.963, 2.756, 8.701], [8.369, 3.213, 9.556], [7.439, 10.004, 19.69], [1.742, 6.793, 5.77], [4.392, 8.493, 10.641], [8.683, 5.002, 7.149], [8.649, 0.37, 11.458], [7.838, 5.808, 12.226], [4.061, 2.302, 14.006], [5.403, 3.307, 6.743], [3.148, 7.397, 7.947], [1.824, 9.548, 8.272], [3.17, 6.574, 6.543], [3.683, 3.306, 8.721], [4.172, 9.455, 9.338], [3.052, 7.747, 11.15], [6.2, 9.884, 14.062], [7.61, 7.309, 12.778], [3.161, 4.045, 10.112], [5.355, 7.305, 10.241], [0.199, 6.823, 6.293], [8.494, 9.266, 6.865], [4.538, 7.1, 5.814], [6.724, 8.22, 5.293], [2.411, 2.934, 10.976], [4.003, 2.064, 15.576], [7.877, 6.436, 6.927], [0.592, 8.653, 8.859], [2.274, 5.388, 9.781], [10.077, 9.801, 9.342], [9.043, 0.422, 9.926], [1.913, 6.662, 10.724], [3.413, 8.666, 15.764], [7.638, 0.006, 9.103], [4.756, 9.931, 13.38], [1.112, 1.111, 12.566], [3.407, 5.007, 6.794], [8.854, 4.558, 8.722], [2.019, 3.274, 18.982], [5.357, 8.448, 6.232], [6.965, 5.564, 10.888], [4.016, 9.436, 6.574], [2.709, 3.08, 13.546], [8.147, 7.855, 6.083], [7.968, 3.675, 6.463], [6.979, 1.038, 6.756], [7.304, 10.127, 7.576], [1.632, 2.585, 12.397], [5.553, 5.712, 10.19], [5.324, 3.15, 13.367], [4.506, 4.257, 7.71], [0.11, 7.644, 7.695], [5.345, 5.358, 8.623], [7.48, 7.302, 15.869], [3.329, 9.028, 8.022], [9.567, 7.525, 5.315], [6.842, 2.643, 7.091], [7.93, 3.213, 11.063], [7.165, 0.626, 20.862], [7.473, 4.765, 13.429], [6.356, 3.993, 14.342], [4.47, 4.685, 10.894], [10.798, 0.662, 20.815], [4.949, 9.42, 11.823], [0.169, 5.266, 12.774], [4.241, 0.946, 13.1], [0.398, 3.656, 12.586], [10.826, 4.228, 24.52], [2.076, 2.37, 17.033], [6.889, 6.841, 18.63], [10.824, 10.918, 22.995], [5.575, 9.8, 22.708], [3.707, 3.885, 17.261], [5.472, 7.294, 20.023], [5.574, 7.078, 22.508], [5.575, 4.548, 22.698], [7.322, 4.229, 24.518], [10.745, 3.143, 20.653], [9.074, 9.803, 22.702], [3.626, 4.628, 19.221], [7.324, 5.667, 22.988], [10.827, 7.034, 24.46], [10.822, 1.785, 24.472], [4.552, 6.359, 18.393], [2.073, 9.798, 22.703], [3.626, 8.399, 19.91], [3.886, 5.984, 20.836], [2.074, 8.326, 24.092], [3.711, 3.219, 20.731], [2.058, 7.243, 20.384], [9.075, 4.553, 22.706], [0.777, 1.376, 15.973], [9.308, 5.864, 18.776], [9.249, 9.46, 14.523], [5.497, 2.278, 20.476], [5.582, 1.827, 22.511], [9.074, 7.081, 22.506], [3.821, 9.474, 24.522], [2.15, 0.886, 18.508], [7.365, 5.985, 20.858], [4.466, 7.439, 15.851], [7.618, 8.478, 14.357], [2.074, 3.079, 24.097], [9.264, 7.159, 20.38], [5.574, 8.327, 24.095], [6.938, 4.635, 17.291], [10.854, 5.84, 20.898], [10.826, 5.665, 22.989], [3.825, 7.032, 24.464], [2.079, 7.075, 22.506], [10.823, 9.476, 24.519], [3.824, 10.912, 22.994], [9.104, 1.917, 20.334], [7.324, 7.035, 24.463], [7.325, 9.476, 24.521], [9.075, 1.833, 22.511], [10.854, 4.489, 19.157], [2.076, 4.546, 22.702], [8.503, 10.884, 18.812], [3.826, 4.226, 24.519], [3.825, 5.664, 22.989], [9.074, 8.331, 24.09], [5.576, 3.081, 24.093], [3.827, 1.784, 24.463], [7.541, 4.682, 19.272], [2.07, 1.826, 22.514], [5.589, 3.963, 19.22], [7.432, 3.13, 20.648], [7.325, 10.918, 22.996], [5.944, 6.392, 16.88], [3.811, 0.7, 20.81], [1.87, 8.174, 15.72], [9.075, 3.08, 24.097], [8.171, 8.749, 20.344], [10.926, 8.208, 19.774], [7.329, 1.786, 24.471], [9.1, 3.324, 18.737], [0.848, 4.037, 16.993], [2.002, 1.838, 20.441], [9.147, 4.782, 16.106], [6.02, 9.301, 19.256], [3.587, 9.148, 14.127], [3.726, 9.834, 16.773], [0.107, 5.756, 14.268], [6.123, 1.545, 11.098], [0.979, 9.017, 13.364], [5.586, 2.917, 17.048], [5.396, 1.451, 18.595], [1.453, 6.088, 12.147], [5.456, 4.985, 15.228], [1.955, 5.88, 18.897], [10.722, 9.788, 17.56], [7.136, 2.877, 15.22], [2.526, 5.58, 15.611], [4.075, 10.231, 18.829], [9.281, 1.513, 13.883]]}, "run_times": ["melt and quench of 2 cells with the learned potential PET-MAD, 64 runs (161 atoms): 1,954 to 5,116 s each on 4 vCPUs (AMD EPYC, Intel Xeon).", "r²SCAN relaxation, 128 runs (161 atoms): 110 to 1,022 s each on 16 vCPUs (AMD EPYC, Intel Xeon).", "HSE06 single point, 4 runs (161 atoms): 421 to 685 s each on 16 vCPUs (AMD EPYC, Intel Xeon)."]}